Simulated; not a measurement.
{"formula": "BiCu3O2(SeO3)2I", "space_group": "Pmmn", "property": "Bader charges", "method": {"name": "r²SCAN+U+rVV10 (U = 3 eV on Cu), with Bader's analysis of the density", "program": "our DFT code", "known_error": "In our tests on over 100 crystals, our DFT code's and VASP's mean charges of an element differed by 0.01 e in the median, and by about 0.3 e at most, in perchlorates, where our DFT code's match a calculation with all the electrons."}, "notes": ["A Bader charge is not an oxidation state: in a salt it's usually smaller, and in an alloy it also counts how the atoms share the space.", "Our own script averages the atoms' charges, and gives any maximum of the density on a bond between two like atoms of a non-metal or metalloid to those atoms.", "The values leave out spin–orbit coupling.", "The remaining notes are on the crystal's structure and ground state.", "In our tests on ten oxides and oxychlorides of divalent Cu, the gap in r²SCAN with a U missed measured ones by 0.4 eV on average, and was from 1.0 too narrow to 0.4 too wide.", "With spin–orbit coupling a gap in r²SCAN+U+rVV10 is usually too narrow, so it needn't be nearer the real one than the gap without.", "r²SCAN+U+rVV10 can choose the wrong magnetic order, or give one to a crystal that really has none.", "Where Cu is beyond divalent, the gap and the moments can be false: r²SCAN with a U gave both to LaCuO₃, whose films are paramagnetic metals (Wang et al., arXiv:2504.07369, 2025)."], "caution": "The crystal's structure or ground state is in some doubt; see the notes after the results.", "structure": {"origin_choice": 2, "cell": {"a": 6.367, "b": 9.714, "c": 7.314}, "sites": [["Bi", "2a", 0.25, 0.25, 0.2424], ["Cu", "2a", 0.25, 0.25, 0.7944], ["Cu", "4c", 0, 0, 0], ["Se", "4e", 0.25, 0.5555, 0.6116], ["I", "2b", 0.25, 0.75, 0.1648], ["O", "4e", 0.25, 0.1138, 0.992], ["O", "4e", 0.25, 0.1174, 0.591], ["O", "8g", 0.0406, 0.5834, 0.7549]], "relaxed_in": "r²SCAN+U+rVV10 (U = 3 eV on Cu)", "starting_structure": "a calculated one from the Materials Project"}, "values": {"mean_charges_e": {"Bi": 2.08, "Cu": 1.19, "Se": 2.07, "I": -0.59, "O": -1.15}, "mean_basin_volumes_Å3": {"Bi": 18.0, "Cu": 10.2, "Se": 15.8, "I": 40.3, "O": 13.2}}, "ground_state": {"method": "r²SCAN+U+rVV10", "program": "our DFT code", "energy_above_hull_meV_per_atom": 0, "magnetic_order": "ferromagnetic", "kind_of_order_is_decided_in_this_method": false}, "notes_on_the_results": {"notes": ["The remaining notes are on the crystal's structure and ground state.", "The magnetic order is undecided, since the lowest states are too close to rank with confidence.", "The gap depends on the order: in r²SCAN+U+rVV10 and on the same k-points, another state, with opposed spins and no net moment, has a gap that is 0.07 eV wider.", "The ground state's band edges weren't searched for again with spin–orbit coupling, so its gap with that may be too wide."]}, "run_times": {"this_property": ["Our DFT code, r²SCAN+U+rVV10 single point with Bader charges (30 atoms, 96 k-points, spin-polarised): 92 s on 16 vCPUs (AMD EPYC)."]}}